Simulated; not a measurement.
{"material": "amorphous SiO₂/largely crystalline HfO₂ with an oxide layer of 75% Be and 25% Ca", "family": "dipole layers between amorphous silica and largely crystalline hafnia", "design": {"dopant": "Be", "codopant": "Ca", "share": 25}, "added_cations_1e14_per_cm2": {"Be": 5.44, "Ca": 1.81}, "method": "Learned potentials made this structure. NEP89 quenched the two films, and PET-MAD relaxed them, and then, with every mass set to 25 u, melted the middle of the stack at 5000 K, held it at 3200 K for 4.5 ps, cooled it to 1400 K in 9 ps and then to 100 K, and relaxed it. r²SCAN at 500 eV (PAW, Γ point, dipole correction) then relaxed it for up to 12 steps, towards 0.12 eV/Å. Atoms tagged 0 stayed where the potentials put them, and those tagged 2 moved as one body. The undoped stacks' and crystalline oxides' values were calculated beforehand in the DFT code, with the same PAW files. A threshold shift is the vacuum step of a blank, which is the same stack with a layer of HfO₂, less this stack's.", "check_against_measurements": "This method missed its check: for six elements, differences between mean shifts were 0.32 V off, where 0.25 was allowed and predicting no change gives 0.44. That supports a large change's direction, and not its size. The other quantities are unchecked. No measured shift was compared for Be. No measured shift was compared for Ca.", "limits": "There is no silicon channel, gate metal or fixed charge, and the layer was put at the interface by hand. The potentials have no explicit long-range electrostatics. PET-MAD's energies favour large dipoles more than r²SCAN's do, so it probably exaggerates differences between layers. The slab's free faces can set its gap. The melt's height is fixed by an assumed volume for each oxide, which the added thickness mostly repeats.", "note": "This is one small glass. Its step scatters from glass to glass by 0.6 to 1.2 V, depending on the layer, so only the mean of many is a prediction. A state's shares are as the DFT code divides it among the atoms, and another division would give other shares.", "zero_of_the_shifts": "The blank only adds HfO₂ to HfO₂, which should shift nothing, yet its vacuum step lies 0.26 ± 0.05 V from that of the stack with no layer, for an unknown cause. So the zero of these shifts is unsure by about that much, and those from the blank were mostly more negative than the measured ones. This layer's mean shift is negative from the blank and positive from the stack with no layer, so the calculation doesn't show which way it moves a threshold.", "threshold_shift_of_all_cells_V": {"mean": -0.222, "standard_error": 0.069, "cells": 128, "mean_from_the_stack_with_no_layer": 0.042}, "r2SCAN": {"vacuum_step_hafnia_less_silica_eV": -1.349, "slab_gap_eV": 4.383, "highest_filled_state_shares": {"Si": 0.01, "O": 0.93, "Hf": 0.03, "Be": 0.02, "Ca": 0.0}, "lowest_empty_state_shares": {"Si": 0.0, "O": 0.4, "Hf": 0.6, "Be": 0.0, "Ca": 0.0}, "threshold_shift_V": 0.101, "largest_force_left_eV_per_angstrom": 0.088, "dopants": {"Be": {"effective_coordination_number": 3.04, "oxygen_bond_angstrom": 1.562, "share_of_its_oxygens_on_Si": 0.57, "share_of_its_oxygens_on_Hf": 0.57}, "Ca": {"effective_coordination_number": 5.61, "oxygen_bond_angstrom": 2.413, "share_of_its_oxygens_on_Si": 0.11, "share_of_its_oxygens_on_Hf": 1.0}}, "Si_O_Si_bridges": 41, "oxygens_on_one_Si": 14, "O_O_bonds": 0}, "structure_from_the_learned_potentials": {"cell_angstrom": [10.5, 10.5, 28.0], "elements": "Si O O O O O O Si O Si O O Si O Si Si O O O O O O O Si O Si Si Si O Si O O Si O Si O O O Si Si O O O O O O Si Si O O O O O O Si Si O O O O O Si Si O O O O Si O Si O Si Hf O O Hf O O Hf Hf Hf O O Hf O O Hf O O O O O O Hf Hf O O Hf O O O O O O O O Hf O O Hf O O Hf Hf O O Hf O O O O O O Hf O Hf O O O Hf O O O Hf Hf Hf Hf O O O O O Hf Hf Be O O Ca Be Be Ca Be O O Be O O Be O O", "tags": "1110101010101110100110010101011000111110100101100001110011010011010000012111122211122211212122121112111211122212212212112221211112122121212122221111111111111111", "positions_angstrom": [[7.4, 4.236, 12.0], [2.681, 10.372, 11.288], [1.098, 3.152, 14.645], [4.388, 4.452, 6.184], [6.216, 0.279, 14.846], [7.135, 4.186, 6.117], [2.338, 2.534, 11.856], [8.097, 5.47, 6.492], [6.981, 2.682, 12.326], [2.338, 1.19, 5.928], [6.413, 1.489, 9.907], [5.652, 2.505, 7.561], [5.696, 7.412, 9.745], [7.112, 6.638, 9.868], [0.887, 1.996, 15.69], [0.326, 8.301, 8.553], [8.378, 8.695, 11.695], [5.387, 7.601, 8.161], [7.51, 8.94, 7.095], [6.9, 0.152, 12.122], [6.999, 5.686, 17.01], [2.685, 3.723, 7.896], [7.8, 0.941, 7.685], [1.524, 3.68, 10.995], [9.202, 10.196, 5.539], [6.26, 1.468, 11.518], [0.176, 9.542, 5.871], [10.088, 5.269, 12.743], [9.549, 5.746, 5.791], [3.259, 1.383, 11.192], [9.99, 6.623, 11.865], [5.148, 8.707, 5.899], [6.307, 1.23, 8.333], [0.181, 9.492, 7.485], [1.878, 9.009, 10.988], [6.179, 5.203, 12.162], [9.652, 8.053, 9.605], [5.403, 4.129, 14.627], [7.369, 5.184, 9.218], [5.132, 10.328, 6.156], [0.456, 5.598, 14.105], [1.743, 5.409, 5.956], [5.978, 4.854, 8.398], [2.375, 4.992, 10.678], [0.517, 6.892, 7.763], [3.441, 1.748, 9.608], [4.465, 5.47, 14.575], [0.481, 6.482, 6.189], [0.49, 7.967, 5.403], [2.345, 2.781, 5.47], [3.814, 0.568, 5.61], [5.91, 8.763, 10.62], [1.682, 8.686, 9.4], [8.586, 4.691, 13.037], [2.765, 4.144, 6.326], [6.256, 7.944, 6.831], [7.853, 4.209, 10.413], [6.477, 8.271, 13.258], [8.501, 5.274, 8.067], [4.691, 1.502, 11.941], [6.557, 0.323, 5.493], [7.849, 10.387, 6.424], [6.857, 9.058, 11.932], [0.408, 9.116, 11.657], [1.267, 0.123, 5.298], [1.083, 2.83, 9.646], [5.297, 0.058, 7.781], [2.272, 2.344, 8.641], [1.971, 1.234, 7.512], [5.749, 4.013, 7.007], [7.004, 6.656, 6.212], [9.73, 8.079, 11.23], [9.876, 2.162, 22.266], [3.736, 9.527, 15.815], [7.051, 3.872, 19.075], [0.279, 5.638, 18.561], [7.067, 0.416, 19.038], [3.478, 3.91, 22.693], [2.035, 7.409, 21.171], [4.626, 5.659, 22.259], [2.947, 4.309, 17.329], [5.051, 6.79, 15.295], [1.774, 7.343, 19.103], [9.874, 5.661, 22.275], [5.876, 5.66, 20.674], [5.918, 0.408, 22.64], [0.22, 2.005, 18.545], [3.944, 1.908, 16.061], [8.726, 7.412, 22.702], [9.584, 5.935, 16.733], [8.729, 0.418, 22.701], [1.779, 0.356, 18.901], [8.727, 3.91, 22.696], [4.624, 9.156, 22.265], [0.412, 9.125, 18.613], [0.625, 9.154, 20.69], [1.697, 2.428, 17.15], [6.01, 2.123, 18.541], [9.74, 0.25, 18.321], [0.669, 3.912, 22.639], [1.486, 5.796, 16.954], [0.246, 4.084, 11.878], [9.828, 3.804, 18.502], [3.153, 9.158, 20.877], [9.62, 7.515, 18.703], [2.524, 7.634, 11.584], [0.524, 7.288, 15.705], [8.405, 2.162, 20.877], [0.669, 0.411, 22.639], [7.291, 7.411, 21.168], [3.946, 8.636, 18.276], [3.477, 7.409, 22.692], [9.876, 9.16, 22.277], [5.802, 5.465, 18.548], [8.404, 9.163, 20.89], [3.15, 5.659, 20.876], [5.724, 9.3, 18.564], [0.632, 2.16, 20.684], [1.863, 4.15, 19.032], [6.859, 2.258, 16.658], [0.624, 5.664, 20.688], [3.156, 2.158, 20.883], [5.918, 3.916, 22.64], [5.565, 2.137, 15.12], [3.478, 0.407, 22.696], [5.45, 8.784, 14.858], [3.92, 6.074, 13.105], [4.658, 0.627, 18.23], [1.539, 0.549, 15.486], [7.292, 0.412, 21.173], [1.867, 7.878, 14.337], [8.403, 5.662, 20.887], [5.917, 7.406, 22.636], [8.143, 7.327, 17.246], [7.289, 3.912, 21.168], [2.97, 0.324, 17.05], [4.624, 2.159, 22.272], [6.705, 8.871, 16.792], [5.878, 2.166, 20.689], [9.298, 8.389, 15.907], [0.668, 7.411, 22.649], [5.879, 9.155, 20.683], [2.04, 3.909, 21.167], [2.041, 0.408, 21.169], [3.134, 7.358, 18.29], [1.317, 8.716, 16.922], [3.904, 8.826, 13.523], [8.277, 0.162, 16.299], [3.04, 7.549, 13.132], [2.837, 9.068, 14.622], [8.495, 3.959, 16.628], [4.951, 5.938, 11.944], [9.861, 1.978, 16.306], [3.925, 6.031, 17.988], [1.587, 4.562, 14.583], [4.682, 3.667, 18.139], [4.545, 6.526, 10.511], [2.978, 6.35, 10.766], [6.797, 7.41, 18.991], [3.035, 4.867, 15.225]]}, "structure_after_r2SCAN": {"cell_angstrom": [10.5, 10.5, 28.0], "elements": "Si O O O O O O Si O Si O O Si O Si Si O O O O O O O Si O Si Si Si O Si O O Si O Si O O O Si Si O O O O O O Si Si O O O O O O Si Si O O O O O Si Si O O O O Si O Si O Si Hf O O Hf O O Hf Hf Hf O O Hf O O Hf O O O O O O Hf Hf O O Hf O O O O O O O O Hf O O Hf O O Hf Hf O O Hf O O O O O O Hf O Hf O O O Hf O O O Hf Hf Hf Hf O O O O O Hf Hf Be O O Ca Be Be Ca Be O O Be O O Be O O", "tags": "1110101010101110100110010101011000111110100101100001110011010011010000012111122211122211212122121112111211122212212212112221211112122121212122221111111111111111", "positions_angstrom": [[7.244, 4.152, 11.927], [2.582, 10.351, 11.295], [0.726, 3.044, 14.633], [4.388, 4.452, 6.184], [5.818, 0.154, 14.77], [7.135, 4.186, 6.117], [2.317, 2.518, 11.856], [8.097, 5.47, 6.492], [6.942, 2.59, 12.289], [2.338, 1.19, 5.928], [6.366, 1.415, 9.917], [5.652, 2.505, 7.561], [5.631, 7.363, 9.752], [7.055, 6.597, 9.904], [0.448, 1.927, 15.71], [0.326, 8.301, 8.553], [8.274, 8.471, 11.796], [5.387, 7.601, 8.161], [7.51, 8.94, 7.095], [6.898, 0.052, 12.115], [6.504, 5.594, 17.018], [2.685, 3.723, 7.896], [7.8, 0.941, 7.685], [1.456, 3.632, 10.986], [9.202, 10.196, 5.539], [6.221, 1.361, 11.526], [0.176, 9.542, 5.871], [9.928, 5.206, 12.654], [9.549, 5.746, 5.791], [3.213, 1.342, 11.191], [9.969, 6.525, 11.719], [5.148, 8.707, 5.899], [6.307, 1.23, 8.333], [0.181, 9.492, 7.485], [1.783, 8.985, 11.0], [5.947, 5.014, 12.082], [9.602, 8.093, 9.572], [5.002, 3.964, 14.58], [7.358, 5.174, 9.209], [5.132, 10.328, 6.156], [0.15, 5.515, 14.089], [1.743, 5.409, 5.956], [5.978, 4.854, 8.398], [2.275, 4.947, 10.621], [0.517, 6.892, 7.763], [3.427, 1.735, 9.621], [4.1, 5.323, 14.55], [0.481, 6.482, 6.189], [0.49, 7.967, 5.403], [2.345, 2.781, 5.47], [3.814, 0.568, 5.61], [5.845, 8.712, 10.628], [1.659, 8.697, 9.401], [8.408, 4.701, 12.924], [2.765, 4.144, 6.326], [6.256, 7.944, 6.831], [7.782, 4.147, 10.372], [6.244, 8.208, 13.27], [8.501, 5.274, 8.067], [4.646, 1.379, 11.96], [6.557, 0.323, 5.493], [7.849, 10.387, 6.424], [6.766, 8.954, 11.965], [0.298, 9.086, 11.646], [1.267, 0.123, 5.298], [1.052, 2.774, 9.633], [5.297, 0.058, 7.781], [2.272, 2.344, 8.641], [1.971, 1.234, 7.512], [5.749, 4.013, 7.007], [7.004, 6.656, 6.212], [9.648, 8.019, 11.197], [9.254, 2.07, 22.242], [3.343, 9.364, 15.74], [6.46, 3.769, 19.061], [-0.272, 5.55, 18.53], [6.474, 0.312, 19.018], [2.856, 3.818, 22.668], [1.413, 7.317, 21.147], [4.004, 5.567, 22.234], [2.408, 4.276, 17.326], [4.69, 6.651, 15.251], [1.211, 7.264, 19.08], [9.252, 5.569, 22.25], [5.254, 5.568, 20.65], [5.296, 0.316, 22.616], [-0.307, 1.923, 18.49], [3.46, 1.621, 15.988], [8.104, 7.32, 22.677], [9.084, 5.852, 16.691], [8.107, 0.326, 22.676], [1.184, 0.244, 18.891], [8.105, 3.818, 22.672], [4.003, 9.064, 22.24], [-0.154, 9.049, 18.579], [0.003, 9.062, 20.665], [1.214, 2.408, 17.156], [5.424, 2.026, 18.496], [9.182, 0.17, 18.262], [0.047, 3.82, 22.615], [0.981, 5.744, 16.915], [0.168, 4.002, 11.88], [9.282, 3.721, 18.472], [2.531, 9.066, 20.853], [9.064, 7.416, 18.705], [2.341, 7.547, 11.532], [0.098, 7.215, 15.668], [7.783, 2.07, 20.853], [0.047, 0.319, 22.615], [6.669, 7.319, 21.143], [3.334, 8.64, 18.202], [2.855, 7.317, 22.667], [9.254, 9.068, 22.252], [5.265, 5.383, 18.524], [7.782, 9.071, 20.866], [2.528, 5.567, 20.851], [5.175, 9.217, 18.545], [0.01, 2.068, 20.659], [1.303, 4.104, 19.015], [6.335, 2.112, 16.649], [0.002, 5.572, 20.663], [2.534, 2.066, 20.858], [5.296, 3.824, 22.615], [5.056, 1.961, 15.087], [2.856, 0.315, 22.671], [5.097, 8.661, 14.816], [3.64, 5.908, 13.041], [4.075, 0.53, 18.256], [1.002, 0.432, 15.579], [6.67, 0.32, 21.148], [1.5, 7.733, 14.307], [7.781, 5.57, 20.862], [5.295, 7.314, 22.611], [7.642, 7.24, 17.222], [6.667, 3.82, 21.143], [2.461, 0.017, 17.045], [4.002, 2.067, 22.247], [6.207, 8.786, 16.78], [5.256, 2.074, 20.664], [8.845, 8.319, 15.931], [0.046, 7.319, 22.625], [5.257, 9.063, 20.658], [1.418, 3.817, 21.142], [1.419, 0.316, 21.144], [2.565, 7.319, 18.254], [0.87, 8.627, 16.92], [3.58, 8.648, 13.466], [7.83, 0.086, 16.235], [2.747, 7.364, 13.082], [2.513, 8.862, 14.556], [7.952, 3.863, 16.599], [4.737, 5.796, 11.91], [9.402, 1.947, 16.297], [3.388, 5.996, 18.021], [1.222, 4.451, 14.571], [4.157, 3.603, 18.018], [4.434, 6.499, 10.484], [2.857, 6.313, 10.692], [6.228, 7.328, 18.966], [2.649, 4.784, 15.215]]}, "run_times": ["melt and quench of 2 cells with the learned potential PET-MAD, 64 runs (160 atoms): 3,147 to 11,234 s each on 4 vCPUs (AMD EPYC, Intel Xeon).", "r²SCAN relaxation, 128 runs (160 atoms): 100 to 1,109 s each on 16 vCPUs (AMD EPYC, Intel Xeon).", "HSE06 single point, 4 runs (160 atoms): 388 to 697 s each on 16 vCPUs (AMD EPYC, Intel Xeon)."]}